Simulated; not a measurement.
{"formula": "Eu3Ga2P4", "space_group": "C2/c", "property": "optical response and colour of a metal", "method": {"name": "r²SCAN", "program": "dft", "known_error": "In our tests on 21 metals, its reflectance near 633 nm missed the measured one by 4 percentage points in the median, but by 19 to 28 in copper, TiN and AuAl₂, and in an earlier test by 38 in VN."}, "notes": ["The spectrum is that of independent particles, without local fields or spin–orbit coupling. The free electrons' damping isn't calculated, but taken as 0.1 eV. The transitions between bands are smeared by 0.1 eV, and their lifetimes, which would smooth peaks and dips, are left out.", "A reflectance is a flat surface's at normal incidence, and the colour is that of its mirror reflection in daylight. They and ε are means over polarisations. The film is free-standing and has that mean ε, and the sunlight is AM1.5G. The sphere is far smaller than the wavelength, and a value for a range is a mean over photon energy.", "These are the figures of the magnetic order that is given, and can change much with that order. The plasma energy and colour can be far off if the moments are false. r²SCAN misplaces the f levels of Eu, so the transitions from or to them are unreliable.", "The remaining notes are on the crystal's structure and ground state.", "r²SCAN can make the volume of a compound of divalent Eu 5% too small.", "r²SCAN can choose the wrong magnetic order in a metal."], "caution": "Some of these results are doubtful; see the notes after them.", "structure": {"cell": {"a": 12.906, "b": 10.056, "c": 6.53, "beta": 90.76}, "sites": [["Eu", "4e", 0, 0.1005, 0.25], ["Eu", "8f", 0.1212, 0.373, 0.9688], ["Ga", "8f", 0.2033, 0.1215, 0.5887], ["P", "8f", 0.116, 0.3253, 0.4769], ["P", "8f", 0.1558, 0.0855, 0.9339]], "relaxed_in": "r²SCAN", "starting_structure": "a measured one from the Crystallography Open Database"}, "values": {"unscreened_plasma_energy_of_free_electrons_eV": null, "polarisation_of_plasmon_and_onset": "none, as they are those of the mean ε", "lowest_plasmon_eV": null, "interband_onset_eV": null, "reflectance_percent": {"450 nm": 36, "550 nm": 33, "633 nm": 30, "650 nm": 29}, "permittivity_at_633_nm": {"ε1": 11, "ε2": 3.2}, "interband_ε2": {"0.5 eV": 15, "0.75 eV": 11, "1 eV": 7.2, "1.25 eV": 5.0, "1.5 eV": 3.6, "2 eV": 3.3, "3 eV": 9.8, "5 eV": 12}, "colour_CIELAB": {"L*": 64, "a*": -1, "b*": -5, "C*": 5}, "sunlight_absorbed_by_an_opaque_piece_percent": 68, "daylight_through_a_10_nm_film_percent": 52, "width_of_hyperbolic_range_eV": 0.0, "absorption_of_a_small_sphere_in_water_um2_per_um3": {"400 to 700 nm": 5.6, "700 to 1350 nm": 4.2}, "mean_interband_ε2_from_800_to_2500_nm": 8.0}, "ground_state": {"method": "r²SCAN", "program": "dft", "energy_above_hull_meV_per_atom": 5, "magnetic_order": "ferromagnetic"}, "notes_on_the_results": {"notes": ["In this method it is a semimetal, whose few free carriers depend on how the Fermi level is smeared. Their plasma energy comes out about 0.4 eV (0.5 at 20° from a, 0.5 along b and 0.3 at 21° from c), which is too rough to count as a value, and the plasmon gets none either.", "Up to 8 eV, the mean ε₂ of the transitions between bands has a local peak of 13 at 4.0 eV. It is already over 1 at 0.3 eV, the lowest energy that is looked at, so no onset is given.", "At 633 nm, depending on the polarisation, the reflectance runs from 27 to 31%, a contrast of 4 points.", "Between 0.5 and 5 eV, a small sphere of it in water absorbs with its most prominent peak at 1.02 eV, where its cross-section for each volume is 4.8 μm² per μm³ and ε is 6.7 + 7.2i for the polarisation that absorbs most. By 5 eV that cross-section has risen further, to 39. The sphere's plasmon needs ε₁ near −3.5 and a small ε₂.", "From 4.80 eV to 5.45 eV, ε₁ is negative for one polarisation and positive for another. But to count as hyperbolic it has to be larger in size than ε₂ in both, and no such range is 0.05 eV wide. Within that stretch it comes nearest at 5.15 eV, where ε is −2.0 + 12i along b and 1.8 + 11i at 35° from a.", "The remaining notes are on the crystal's structure and ground state.", "The crystal lies 5 meV per atom above another structure of this formula, one built by analogy with a form of Eu₃In₂P₄, in space group Pnnm.", "r²SCAN puts europium's filled 4f states too high, which often closes a gap, and then makes its magnetic order unreliable. In that functional the crystal's electrons nearly fill whole bands, so the real one may well be a semiconductor."]}, "run_times": {"this_property": ["r²SCAN single point with independent-particle optics (18 atoms, 216 k-points, 190 empty bands, spin-polarised): 7.8 h on 16 vCPUs (AMD EPYC)."]}}